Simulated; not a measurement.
{"formula": "LaCuSe2", "space_group": "P2_1/c", "property": "point defect", "of": {"defect": "La vacancy"}, "method": {"name": "r²SCAN supercell at one k-point, searched from several starting structures in PBEsol, corrected for its size, and set against HSE06's band edges", "program": "VASP 6.6.1, with our DFT code for the band edges and the permittivity, and pydefect 0.10.1 for the correction"}, "notes": ["Charges from +3 to −3 were calculated, in a supercell of 48 atoms whose images lie 10.2 Å apart. There, at one mean-value k-point, away from Γ, VASP relaxed 51 defect structures with PBEsol, and then, with r²SCAN, the best at each charge that the defect held. A relaxation stops, often at its first step in the second functional, once it is predicted to gain under 4 meV more in the first or 8 meV in the second, and that gain is counted. One that runs out of steps may have up to 50 meV left. The size correction (after Kumagai and Oba) uses a static permittivity of 17 to 21 by axis.", "The remaining notes are on the crystal's structure and ground state.", "r²SCAN puts Cu's and Ag's filled d levels too high, so such a compound's gap is typically 0.6 to 1.1 eV too narrow, and can close."], "caution": "Some of these results are doubtful; see the notes after them.", "values": {"host_band_gap_eV": 1.72, "stable_charges": null, "transition_levels": [{"charges": "-2/-3", "above_valence_band_eV": null, "below_conduction_band_eV": null}], "formation_energy_with_fermi_level_at_valence_band_top_eV": {"+1": 2.62, "-1": 2.71, "-2": null, "-3": 3.62}, "formation_energy_with_fermi_level_in_mid_gap_eV": 1.03, "growth_for_these_energies": {"favours_the_defect": "most", "chemical_potentials_from_elements_at_0_K_eV": {"La": -5.42}, "in_equilibrium_with": ["solid Cu₃Se₂ from the Materials Project", "solid La₁₀Se₁₉ from the Materials Project"]}, "opposite_growth": {"chemical_potentials_from_elements_at_0_K_eV": {"La": -4.95}, "in_equilibrium_with": ["elemental Cu", "solid La₂Se₃ (structure by analogy)"], "adds_to_formation_energy_eV": 0.47}}, "structure": {"cell": {"a": 6.853, "b": 7.596, "c": 7.24, "beta": 97.26}, "sites": [["La", "4e", 0.191, 0.0503, 0.2999], ["Cu", "4e", 0.4314, 0.6571, 0.452], ["Se", "4e", 0.0901, 0.7249, 0.4985], ["Se", "4e", 0.4088, 0.1144, 0.7229]], "relaxed_in": "r²SCAN", "starting_structure": "a measured one from the Crystallography Open Database"}, "ground_state": {"method": "r²SCAN", "program": "our DFT code", "energy_above_hull_meV_per_atom": 0, "magnetic_order": "none"}, "notes_on_the_results": {"notes": ["Aligned by the mean electrostatic potential, HSE06's valence-band top lies 0.42 eV below r²SCAN's, and its conduction-band bottom 0.09 eV above r²SCAN's, whose gap is 1.21 eV with the supercell's settings. Unless it is said below, a deep level stays put while those edges move, so its depth changes by that edge's shift.", "The level (−2/−3) isn't settled: at a charge of −2, the search for a trapped hole found only one that has at most a quarter of its orbital on any one atom, and whose depth this method can't give. Whatever that state's energy, the charges −1 and −3 cross 0.45 eV above the valence-band top and 1.27 eV below the conduction-band bottom.", "At a charge of −3, its 7 nearest Se (at first 2.98 to 3.27 Å away) move about 0.05 Å outwards, and its 3 nearest Cu (at first 3.45 to 3.55 Å away) move about 0.05 Å inwards. At a charge of −1, one Se atom nearby moves 1.0 Å towards the site, and then has 1 Cu at 2.34 Å, 1 Se at 2.48 Å and 1 La at 3.09 Å. At a charge of +1, one Se atom nearby moves 1.1 Å towards the site, and then has 1 Cu at 2.36 Å, 1 Se at 2.46 Å and 1 La at 3.11 Å, while one other Se atom moves 0.7 Å, and 4 atoms have between them formed 2 Se–Se bonds of 2.46 to 2.52 Å.", "At a charge of +3 it or the atoms near it can rearrange, but the best such structure that was found misses being stable by 0.72 eV where it comes nearest: one Se atom nearby moves 2.1 Å towards the site, and then has 1 Cu at 2.36 Å and 2 Se at 2.44 to 2.47 Å, and 5 atoms have between them formed 3 Se–Se bonds of 2.44 to 2.51 Å.", "At a charge of +1 at least one starting structure didn't settle, or rearranged the whole cell, and is left out. At a charge of −1 or above, the vacancy's holes can bond the anions around it in many ways. So further starting structures brought those anions together, or moved one towards the empty site. The most promising new structures, if any, were also relaxed in r²SCAN, and count where it finds them clearly lower. A still lower one isn't ruled out. Much of the conduction-band bottom lies on La, whose 4f levels r²SCAN misplaces, so the defect's levels are less sure than usual.", "These further numbers aren't settled. A state at a charge of −2 isn't counted, since a carrier might trap itself more deeply. If it is counted, then by r²SCAN's own states, at +3, +2, +1, 0, −1, −2 and −3, (0/−1) lies 0.71 eV inside the valence band, and the metastable (−2/−3) lies 0.22 eV above the valence-band top. A carrier in a wide orbital is counted from its band edge there, and moves with it from r²SCAN to HSE06. The energy of a hole in a wide orbital depends on the cell. At its one k-point, the perfect crystal's highest filled level lies 0.27 eV below the valence-band top. At a charge of −2 the search for a trapped hole found one that is bound by 0.18 eV, but only 25% of it lies on its leading atom. The distortion that traps the hole costs 0.67 eV, so that its light would peak at 0.87 eV.", "Whether a charge more positive than −2 is stable isn't known, since that turns on an energy that this method can't give.", "These numbers aren't settled, and are only for information. The charges that came out stable are +1, −1 and −3. With the Fermi level at the valence-band top, the formation energy came out at 3.33 eV at a charge of +3, 2.98 eV at +2 and 3.47 eV or less at −2. A bound isn't a run's energy, but that of the next charge with a weakly bound carrier added. Counted from the valence-band top, the runs put the level (+1/−1) at 0.05 eV and the level (−1/−3) at 0.45 eV.", "With the Fermi level less than 0.52 eV below the conduction-band bottom its energy is below zero, so it would form until it had pushed the Fermi level back.", "The size correction reaches 2.1 eV, so the energy at a charge of −3 is less sure. Only the nearest neighbours are listed, so longer bonds may be left out."], "on_the_method": {"known_error": "This sort of defect wasn't checked systematically, but donors' levels deeper than 0.1 eV were 0.4 eV from measured ones on average, and anion vacancies' 0.6 eV; formation energies were 0.5 eV off for Schottky and Frenkel pairs, nearly all in halides, and a like calculation of neutral oxygen vacancies was 0.8 eV off."}}, "run_times": {"this_property": ["Our DFT code, r²SCAN single point (16 atoms, 36 k-points): 19 s on 4 vCPUs (AMD EPYC).", "Our DFT code, HSE06 single point with band energies (16 atoms, 40 k-points, bands at 1 k-point): 4.7 min on 16 vCPUs (AMD EPYC).", "Our DFT code, r²SCAN single point with band energies (16 atoms, 60 k-points, bands at 4 k-points): 26 s on 4 vCPUs (AMD EPYC).", "Our DFT code, r²SCAN DFPT Γ-point phonons, permittivity and Born charges with their ground state (16 atoms, 60 k-points, further k-points of its own for the field's response): 4.2 min on 16 vCPUs (AMD EPYC).", "pydefect, finite-size charge corrections, 61 runs: 2 to 3 s each on 4 vCPUs, summing to 2.5 min.", "Its runs, timed or not, include those on the perfect crystal, and any on an element, but not those behind its hull of competing phases."]}}